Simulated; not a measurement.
{"film": "amorphous In–Ga–Zn oxide (In:Ga:Zn = 2:1:1)", "defect": "one added H", "method": "Plane-wave PAW DFT in VASP 6.6.1, with the potentials In_d, Ga_d_GW, Zn, O and H, at 450 eV, in a periodic amorphous cell of about 72 metal atoms, made self-consistent at the one k-point (¼, ¼, ¼). Each run begins with a rough one in PBEsol, which in a charged cell gives a BRMIX warning, as it starts from neutral atoms. Every run is a single point at a structure that r²SCAN relaxed in our DFT code, in a cell that a learned potential had quenched. A defect's structure is a minimum from a search about one site. It needn't be the lowest there, nor its charge the stable one. The cell has one defect for about 100 O, and a uniform background cancels any charge. Its O are matched to the perfect film's by the least movement, which also names any vacant site, and a distance from the defect is from the nearest of that site and its H. r²SCAN and LAK are meta-GGAs, and HSE06 is a screened hybrid. A shift is a core electron's binding energy, as XPS sees it, less its element's mean in the perfect cell. An initial-state shift has no hole, and is that of the depth of r²SCAN's 1s level, for the metals too. A shift with the hole comes from the cost in total energy of taking an electron from one atom's O 1s, In 3d, Ga 2p or Zn 2p shell and out of the cell, while the valence electrons relax, without spin, and the atoms and the other core electrons are held. That cost less the 1s level's depth is set against its mean over eight O, or two atoms of that metal, drawn at random from the perfect cell, and the difference is added to the initial-state shift. A defect's cell is aligned with the perfect one on the levels of the half of the atoms that lie furthest from the defect. The atoms described are any hydroxyl's O, the nearest metal to any H on metal and, where electrons are trapped, the nearby metal or pair of metals whose spheres gain most s electrons in r²SCAN. Beside an H, those must also match the metals that hold the electrons in our DFT code. If that leaves no O or no metal, the most changed one is added, which is that within 4 Å whose 1s level the defect moves most, up or down. In, Ga and Zn count as bonded to O within 2.65, 2.35 and 2.5 Å, and to H within 2.45, 2.2 and 2.25, and H to O within 1.3.", "film's_making": "The film is modelled by 8 cubic, periodic and stoichiometric cells of 171 atoms, with no surface and no hydrogen of their own. A learned potential cooled each from a melt, at 10 K/ps from 1,900 to 700 K, at no pressure. r²SCAN relaxed the cells to zero pressure, though a cube keeps a shear stress of about 1 GPa, and aged them: it put a vacancy (neutral, and +2) or a proton at each O, or a hydride beside each metal atom, relaxed, undid that and relaxed again, and kept any form that was over 0.04 eV lower with no O–O or metal–metal bond. A wider search can still find lower ones. A sputtered or ALD film isn't made so, and its structure may differ.", "known_errors": "An initial-state shift can have the wrong sign beside a defect: in our first 450 or so defects, r²SCAN's hole added 0.4 to 1.0 eV at a hydroxyl, and took 0.3 to 1.0 eV from a metal with trapped electrons, 0.2 ± 0.1 from a hydride's metal and 0.1 ± 0.2 from an O beside a vacancy. Beside a charged defect that was alone, with no free carriers, the shifts would be roughly 0.2 eV higher for each positive charge and lower for each negative one, which can be 100% of them, and that isn't added. The few drawn atoms leave the zero of the shifts with a hole unsure by about 0.04 eV, or 8% of a shift of 0.5 eV. In five defects' cells, a cutoff of 600 eV or four k-points moved r²SCAN's shifts by at most 0.01 eV, or 2% of their mean size. Between gases, such shifts were within about 5% of those of PySCF with all electrons, though each metal had only two or three gases. No larger cell was tried, and no second code has repeated a film.", "lab_check": "Against hydroxyls' measured O 1s shifts in eight crystalline hydroxides and oxyhydroxides, r²SCAN's were 14% (0.16 eV) off on average, mostly too small, which passes our bar of 25%. LAK's and HSE06's were 12% off. In amorphous InGaZnO₄, ZnGa₂O₄ and ZnAl₂O₄, seven separations of O 1s from a metal's line, less the same in that metal's own oxide, were 92% (0.23 eV) off in r²SCAN, which misses that bar, though the sources themselves scatter by 0.1 to 0.3 eV. The shifts of metal–metal bonds in GaSe and InSe had the right sign and were 33% too small, but are too few for a test. No shift at a vacancy or a hydride was checked.", "series": "XPS shifts: added H atoms in amorphous In–Ga–Zn oxide (In:Ga:Zn = 2:1:1)", "cell": {"name": "cell 3, site 115", "atoms_with_no_defect": "In36 Ga18 Zn18 O99", "side_Å": 13.0, "film's_density_g/cm³": 6.1}, "charge": "+1", "hydrogen_is": "a hydroxyl", "atoms_within_4_Å_of_the_defect_or_described_below,_by_their_numbers_in_this_cell,_xyz_in_Å": "H 171: 0.00 0.00 0.00; O 75: 0.07 -0.92 0.43; O 103: -0.01 1.31 -0.79; Zn 66: 0.13 -0.32 2.38; O 111: -2.39 -0.24 -0.53; Ga 37: -1.48 -1.85 -0.79; In 10: 0.90 0.27 -2.40; In 7: 2.09 -1.61 0.34; O 137: 2.47 0.73 0.69; In 0: 1.18 2.43 0.51; O 147: -0.53 -1.49 -2.41; In 3: -1.95 1.61 -1.72; O 89: -1.54 0.85 2.54; O 145: 2.60 -0.78 -1.63; In 13: -3.05 0.69 1.19; O 136: 1.22 1.09 3.10; O 163: -1.08 -3.36 0.23; O 115: -2.66 2.52 0.09; O 119: -0.64 1.22 -3.51; O 76: -0.63 -1.91 3.25; O 83: 2.09 -1.91 2.64; Zn 63: -1.66 -2.94 2.02; O 92: -0.05 3.66 1.62", "atoms": [{"line": "O 1s of atom 75", "is": "a hydroxyl's O", "neighbours_(and_how_many_O_each_metal_has)": "Zn at 2.04 Å (4 O), In at 2.14 Å (6 O), Ga at 2.18 Å (5 O); H at 1.022 Å", "from_the_defect_Å": 1.02, "in_the_perfect_film": "Zn at 1.90 Å (4 O), Ga at 1.97 Å (5 O), In at 2.05 Å (6 O)", "moved_from_there_Å": 0.13, "initial-state_shift_in_r²SCAN_eV": 0.82, "of_which_the_change_from_the_perfect_film_eV": 1.21, "shift_with_the_hole_eV": {"r²SCAN": 1.36, "LAK": 1.47, "HSE06": 1.36}}, {"line": "Ga 2p of atom 37", "is": "the most changed metal within 4 Å", "neighbours": "O at 1.86, 1.87, 1.91, 1.92 and 2.18 Å; nearest metal Zn at 2.85 Å", "from_the_defect_Å": 2.5, "in_the_perfect_film": "O at 1.89, 1.90, 1.91, 1.97 and 2.00 Å; nearest metal Zn at 2.99 Å", "moved_from_there_Å": 0.19, "initial-state_shift_in_r²SCAN_eV": 0.14, "of_which_the_change_from_the_perfect_film_eV": 0.37, "shift_with_the_hole_eV": {"r²SCAN": 0.07, "LAK": 0.11, "HSE06": 0.08}}], "other_atoms_within_4_Å": {"columns": "the atom (and its neighbours), its distance from the defect in Å, its initial-state shift in r²SCAN, and the change in that from the perfect film, in eV", "rows": ["O 103 (In3) 1.53 -0.04 0.54", "Zn 66 (4 O) 2.40 0.01 -0.09", "O 111 (In3Ga) 2.46 -0.03 0.16", "In 10 (6 O) 2.58 0.22 0.05", "In 7 (6 O) 2.66 -0.05 0.22", "O 137 (In3Ga) 2.66 0.21 0.05", "In 0 (5 O) 2.75 0.23 0.16", "O 147 (In2GaZn) 2.88 0.54 0.30", "In 3 (6 O) 3.06 -0.14 0.21", "O 89 (InZn3) 3.08 0.15 -0.35", "O 145 (In4) 3.17 0.17 0.03", "In 13 (5 O) 3.34 0.16 -0.11", "O 136 (InGaZn) 3.50 -0.18 0.03", "O 163 (InGaZn) 3.54 -0.05 0.29", "O 115 (In3Zn) 3.67 -0.02 0.02", "O 119 (In4) 3.77 0.10 0.22", "O 76 (GaZn2, was GaZn3) 3.82 0.18 -0.31", "O 83 (In2Ga, was In2Ga2) 3.87 -0.17 -0.06", "Zn 63 (3 O) 3.93 0.53 0.03", "O 92 (In3Zn) 4.00 -0.06 0.03"]}, "initial-state_shifts_in_r²SCAN_of_the_cell's_98_O_other_than_a_hydroxyl's": {"mean_change_from_the_perfect_film_of_the_13_within_4_Å_eV": 0.07, "greatest_eV": {"here": 0.93, "at_the_same_sites_in_the_perfect_film": 0.96}, "number_over_+0.8_eV": {"here": 1, "at_the_same_sites_in_the_perfect_film": 1}}, "rough_addition_to_the_shifts_beside_the_defect_if_it_were_alone,_with_no_background_or_free_carriers,_as_a_point_charge_in_the_film's_calculated_static_permittivity_eV": 0.19, "mean_seconds_for_one_hole_on_16_vCPUs,_with_the_last_two_starting_from_r²SCAN's_orbitals": {"the start in PBEsol": 416, "r²SCAN": 522, "LAK": 590, "HSE06": 2444}, "run_times": ["r²SCAN ground state, with core levels and field gradients, in VASP, 2 runs (171 to 172 atoms): 623 to 889 s each on 16 vCPUs (Intel Xeon).", "single points with a core hole in r²SCAN, then LAK, then HSE06, in VASP, 2 runs (172 atoms): 2,670 to 5,277 s each on 16 vCPUs (Intel Xeon).", "LAK ground state, with core levels and field gradients, in VASP (172 atoms): 604 s on 16 vCPUs (AMD EPYC).", "HSE06 ground state, with core levels and field gradients, in VASP (172 atoms): 2,126 s on 16 vCPUs (AMD EPYC)."]}